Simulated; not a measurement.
{"formula": "MgHf2FeIr2Al2", "space_group": "P-4m2", "property": "electric field gradients and quadrupole couplings", "method": {"name": "r²SCAN", "program": "dft", "known_error": "These runs use the DFT code's usual PAW data, as the ground state did."}, "notes": ["The gradients are for atoms at rest. Vzz is the tensor's principal value of largest size. A coupling is the size of eQVzz/h, for the isotope's tabulated quadrupole moment Q (Stone, IAEA, INDC(NDS)-0833, 2021). A site's number counts its element's sites in the structure's order.", "Spin–orbit coupling is left out, which can move the gradients at and beside Hf and Ir. In our tests it moved some heavy elements' by next to nothing, and Bi's in Bi₂Se₃ by over half.", "The gradients are those of the magnetic state, whose order, uneven filling of the orbitals or slight distortion can give a site a gradient or an asymmetry that the structure's symmetry forbids. Where it makes a site's atoms differ, the largest is given. An NQR line leaves out the hyperfine field of that order, which would split it.", "The remaining notes are on the crystal's structure and ground state.", "r²SCAN puts the magnetic metals Cr, Fe and Co too low in energy beside many of their compounds, so one that has been made can seem unstable, most of all where that element is among its competing phases.", "r²SCAN can give a metal moments that are too large, or that the real one lacks, and can choose the wrong order."], "caution": "Some of these results are doubtful; see the notes after them.", "structure": {"cell": {"a": 4.44, "c": 6.387}, "sites": [["Mg", "1a", 0, 0, 0], ["Hf", "2g", 0, 0.5, 0.2615], ["Fe", "1c", 0.5, 0.5, 0.5], ["Ir", "1b", 0.5, 0.5, 0], ["Ir", "1d", 0, 0, 0.5], ["Al", "2g", 0, 0.5, 0.7379]], "relaxed_in": "r²SCAN", "starting_structure": "a calculated one from the Open Quantum Materials Database"}, "values": {"sites": {"Mg": {"Vzz_1e21_V_per_m2": 0.23, "asymmetry": 0.0, "isotope": "25Mg", "quadrupole_coupling_size_MHz": 1.1, "highest_NQR_line_MHz": 0.329}, "Hf": {"Vzz_1e21_V_per_m2": -8.31, "asymmetry": 0.75, "isotope": "177Hf", "quadrupole_coupling_size_MHz": 677, "highest_NQR_line_MHz": 137}, "Fe": {"Vzz_1e21_V_per_m2": -0.88, "asymmetry": 0.0}, "Ir1": {"Vzz_1e21_V_per_m2": 5.71, "asymmetry": 0.0, "Vzz_axis": "along c", "isotope": "191Ir", "quadrupole_coupling_size_MHz": 113, "highest_NQR_line_MHz": 56.4}, "Ir2": {"Vzz_1e21_V_per_m2": -9.04, "asymmetry": 0.0, "Vzz_axis": "along c", "isotope": "191Ir", "quadrupole_coupling_size_MHz": 178, "highest_NQR_line_MHz": 89.1}, "Al": {"Vzz_1e21_V_per_m2": -0.19, "asymmetry": 0.01, "isotope": "27Al", "quadrupole_coupling_size_MHz": 0.683, "highest_NQR_line_MHz": 0.205}}}, "ground_state": {"method": "r²SCAN", "program": "dft", "energy_above_hull_meV_per_atom": 88, "magnetic_order": "antiferromagnetic"}, "notes_on_the_results": {"notes": ["By Löwdin's projections in the DFT code, Ir1's d orbitals hold 8.09 electrons, and dxy + dx²−y² − (dxz + dyz)/2 − dz² is +0.04, with z along the axis of Vzz; Ir2's d orbitals hold 8.02 electrons, and dxy + dx²−y² − (dxz + dyz)/2 − dz² is −0.04, with z along the axis of Vzz. These counts move charge from anions to cations, so they compare only between sites with like neighbours, and to about 0.03 electron. A positive imbalance makes Vzz more positive, but uneven p orbitals, which aren't counted, often outweigh it.", "The gradient at Ir1 and Ir2 is less sure than the known error says.", "At Mg, Hf, Fe and Al, a coarser mesh of k-points may change the gradient by up to a quarter, or by 0.04 × 10²¹ V/m² where it is small."]}, "run_times": {"this_property": ["r²SCAN single point with electric field gradients (16 atoms, 686 k-points, spin-polarised): 77 s on 16 vCPUs (AMD EPYC).", "r²SCAN single point with electric field gradients on a coarser k-mesh as a check (16 atoms, 360 k-points, spin-polarised): 5.5 min on 4 vCPUs (Intel Xeon).", "r²SCAN single point (16 atoms, 360 k-points, spin-polarised): 64 s on 16 vCPUs (AMD EPYC).", "Together these used 60 vCPU-minutes."]}}